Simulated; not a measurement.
{"formula": "PdPt3Cu6", "space_group": "P2_1/m", "property": "electric field gradients and quadrupole couplings", "method": {"name": "r²SCAN", "program": "our DFT code", "known_error": "These runs use's own PAW data, which differ from the ground state's."}, "notes": ["The gradients are for atoms at rest. Vzz is the tensor's principal value of largest size. A coupling is the size of eQVzz/h, for the isotope's tabulated quadrupole moment Q (Stone, IAEA, INDC(NDS)-0833, 2021). A site's number counts its element's sites in the structure's order.", "Spin–orbit coupling is left out, which can move the gradients at and beside Pt. In our tests it moved some heavy elements' by next to nothing, and Bi's in Bi₂Se₃ by over half."], "caution": "Some of these results are doubtful; see the notes after them.", "values": {"sites": {"Pd": {"Vzz_1e21_V_per_m2": 1.23, "asymmetry": 0.14, "isotope": "105Pd", "quadrupole_coupling_size_MHz": 19.7, "highest_NQR_line_MHz": 5.89}, "Pt1": {"Vzz_1e21_V_per_m2": 3.48, "asymmetry": 0.15, "Vzz_axis": "at 34° to its shortest bond (to Cu)"}, "Pt2": {"Vzz_1e21_V_per_m2": 4.99, "asymmetry": 0.03, "Vzz_axis": "at 49° to its shortest bond (to Cu)"}, "Pt3": {"Vzz_1e21_V_per_m2": 5.41, "asymmetry": 0.34, "Vzz_axis": "at 51° to its shortest bond (to Cu)"}, "Cu1": {"Vzz_1e21_V_per_m2": 1.14, "asymmetry": 0.47, "isotope": "63Cu", "quadrupole_coupling_size_MHz": 6.06, "highest_NQR_line_MHz": 3.14}, "Cu2": {"Vzz_1e21_V_per_m2": 1.31, "asymmetry": 0.88, "isotope": "63Cu", "quadrupole_coupling_size_MHz": 6.99, "highest_NQR_line_MHz": 3.92}, "Cu3": {"Vzz_1e21_V_per_m2": -1.28, "asymmetry": 0.93, "isotope": "63Cu", "quadrupole_coupling_size_MHz": 6.81, "highest_NQR_line_MHz": 3.86}, "Cu4": {"Vzz_1e21_V_per_m2": 1.03, "asymmetry": 0.81, "isotope": "63Cu", "quadrupole_coupling_size_MHz": 5.46, "highest_NQR_line_MHz": 3.01}, "Cu5": {"Vzz_1e21_V_per_m2": 2.37, "asymmetry": 0.36, "isotope": "63Cu", "quadrupole_coupling_size_MHz": 12.6, "highest_NQR_line_MHz": 6.45}, "Cu6": {"Vzz_1e21_V_per_m2": -1.46, "asymmetry": 0.51, "isotope": "63Cu", "quadrupole_coupling_size_MHz": 7.76, "highest_NQR_line_MHz": 4.04}}}, "structure": {"cell": {"a": 8.072, "b": 3.843, "c": 8.447, "beta": 93.58}, "sites": [["Pd", "2e", 0.053, 0.25, 0.3942], ["Pt", "2e", 0.2452, 0.25, 0.0079], ["Pt", "2e", 0.4471, 0.25, 0.5994], ["Pt", "2e", 0.6541, 0.25, 0.199], ["Cu", "2e", 0.1439, 0.25, 0.7026], ["Cu", "2e", 0.3488, 0.25, 0.2988], ["Cu", "2e", 0.5521, 0.25, 0.8983], ["Cu", "2e", 0.7525, 0.25, 0.5042], ["Cu", "2e", 0.8501, 0.25, 0.7999], ["Cu", "2e", 0.9517, 0.25, 0.0976]], "relaxed_in": "r²SCAN", "starting_structure": "a calculated one from the Alexandria database"}, "ground_state": {"method": "r²SCAN", "program": "our DFT code", "energy_above_hull_meV_per_atom": 18, "magnetic_order": "none"}, "notes_on_the_results": {"notes": ["At Pt1, a coarser mesh of k-points changes the gradient by 6%.", "At Pt2, a coarser mesh of k-points changes the gradient by 5%.", "By Löwdin's projections in our DFT code, Pt1's d orbitals hold 9.24 electrons, and dxy + dx²−y² − (dxz + dyz)/2 − dz² is −0.07, with z along the axis of Vzz; Pt2's d orbitals hold 9.15 electrons, and dxy + dx²−y² − (dxz + dyz)/2 − dz² is −0.15, with z along the axis of Vzz; Pt3's d orbitals hold 9.18 electrons, and dxy + dx²−y² − (dxz + dyz)/2 − dz² is −0.12, with z along the axis of Vzz. These counts move charge from anions to cations, so they compare only between sites with like neighbours, and to about 0.03 electron. A positive imbalance makes Vzz more positive, but uneven p orbitals, which aren't counted, often outweigh it.", "The gradient at Pd, Pt1, Pt2 and Pt3 is what is left of large parts that cancel. In our repeats of gradients over 0.3 × 10²¹ V/m² that passed our other checks, our DFT code's and VASP's sizes differed by over a quarter at 3 of 36 sites of Pd.", "At Pd, Cu1, Cu2, Cu3, Cu4, Cu5 and Cu6, a coarser mesh of k-points may change the gradient by up to a quarter, or by 0.04 × 10²¹ V/m² where it is small.", "We haven't compared a gradient at Pt1, Pt2 and Pt3 with measurement, so the known error doesn't cover it.", "Where the asymmetry is near 1, Vzz's sign and axis say little."]}, "run_times": {"this_property": ["Our DFT code, r²SCAN single point with electric field gradients (20 atoms, 720 k-points): 3.5 min on 16 vCPUs (Intel Xeon).", "Our DFT code, r²SCAN single point with electric field gradients on a coarser k-mesh as a check (20 atoms, 324 k-points): 50 s on 16 vCPUs (Intel Xeon).", "Our DFT code, r²SCAN single point (20 atoms, 324 k-points): 82 s on 16 vCPUs (Intel Xeon).", "Together these used 91 vCPU-minutes."]}}